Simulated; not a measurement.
{"formula": "AgCuAl2O4", "space_group": "P-6m2", "property": "lattice thermal conductivity", "of": {"temperature_K": 600}, "method": {"name": "the phonons' Boltzmann equation with three-phonon, four-phonon and isotope scattering, and wave-like tunnelling between branches, on forces from r²SCAN", "program": "The DFT code, phono3py 4.13 and FourPhonon 1.3, with our own scripts for the force constants", "known_error": "In our test of r²SCAN near 300 K on 44 crystals that are bonded in three dimensions, it lay typically 13% above single crystals' measured values and 50% above polycrystals', and one in ten was off by a factor of 2."}, "notes": ["Ag and Cu are ordered here on sites with like surroundings, over which a real sample may mix them at random. The conductivity is the ordered model's. Scattering by disorder is left out, so the disordered alloy's may be several times lower, above all where it mixes unlike masses.", "The conductivity is a mean over directions, for the perfect lattice as it is at 0 K, whether or not that survives to this temperature.", "The force constants were fitted to the forces in 108 randomly displaced supercells, with Born charges found by perturbation theory with r²SCAN.", "The strongest bonds set the cubic forces' share, which says little of a loosely held atom.", "The carriers' medians are weighted by the heat that each mode carries, and that of the free path needn't be the product of the other two. These medians follow whichever modes still carry the heat, so more scattering can raise them.", "Branches are counted from the lowest at each wavevector.", "The phonons' mesh has 1,445 wavevectors, and a listed mode's share of the heat is that of all its equivalent wavevectors together. The modes nearest Γ also stand for the longer waves that the mesh misses, so their shares, and those of the lowest frequencies, depend on the mesh.", "Tunnelling between branches is in the conductivity, and is left out of the shares of the heat and of the medians. Tunnelling isn't calculated again for any figure in grains, with one isotope or without four-phonon scattering.", "The grains' walls are taken to scatter every phonon.", "Wavevectors q are in the reciprocal axes of the conventional cell.", "The remaining notes are on the crystal's structure and ground state.", "r²SCAN binds monovalent Cu in oxides too weakly against divalent Cu and the metal, by about 0.1 eV for each Cu atom in our test against measurement. So it makes Cu₂O unstable against CuO and Cu, though the real one is stable.", "r²SCAN puts Cu's and Ag's filled d levels too high, so such a compound's gap is typically 0.8 to 1.5 eV too narrow, and can close."], "structure": {"cell": {"a": 2.864, "c": 11.775}, "sites": [["Ag", "1a", 0, 0, 0], ["Cu", "1d", "1/3", "2/3", 0.5], ["Al", "2i", "2/3", "1/3", 0.2606], ["O", "2g", 0, 0, 0.1794], ["O", "2h", "1/3", "2/3", 0.3421]], "relaxed_in": "r²SCAN", "starting_structure": "a calculated one from the Open Quantum Materials Database"}, "values": {"conductivity_W_per_m_K": 17, "conductivity_by_axis_W_per_m_K": {"a": 20, "b": 20, "c": 13}, "isotopically_pure_conductivity_W_per_m_K": 17, "conductivity_in_100_nm_grains_W_per_m_K": 13, "lattice_thermal_diffusivity_mm2_per_s": 4.8, "isochoric_heat_capacity_MJ_per_m3_K": 3.61, "heat_carriers": {"median_free_path_nm": 14, "median_speed_km_per_s": 4.8, "median_lifetime_ps": 2.7, "percent_of_heat_capacity_that_carries_half_the_heat": 4.1}, "frequency_below_which_heat_is_carried_cm-1": {"50%": 163, "90%": 429}, "percent_of_heat_by_frequency_cm-1": {"0 to 50": 9, "50 to 100": 24, "100 to 150": 12, "150 to 200": 11, "200 to 250": 10, "250 to 300": 6, "300 to 350": 7, "350 to 400": 7, "400 to 450": 7, "450 to 500": 3, "over 500": 4}, "percent_of_heat_by_branch": {"1": 9, "2": 12, "3": 7, "4": 6, "5": 7, "6": 7, "7 to 24": 52}, "modes_that_carry_the_most_heat": [{"branch": 1, "at": "q = (1/17, 0, 0)", "equivalent_wavevectors": 6, "frequency_cm-1": 17, "speed_km_per_s": 2.5, "lifetime_ps": 190, "percent_of_heat": 2.9}, {"branch": 3, "at": "q = (1/17, 0, 1/5)", "equivalent_wavevectors": 12, "frequency_cm-1": 60, "speed_km_per_s": 6.5, "lifetime_ps": 15, "percent_of_heat": 2.5}, {"branch": 5, "at": "q = (0, 0, 1/5)", "equivalent_wavevectors": 2, "frequency_cm-1": 55, "speed_km_per_s": 9.7, "lifetime_ps": 43, "percent_of_heat": 2.3}, {"branch": 2, "at": "q = (2/17, 1/17, 1/5)", "equivalent_wavevectors": 24, "frequency_cm-1": 72, "speed_km_per_s": 5.2, "lifetime_ps": 13, "percent_of_heat": 1.9}, {"branch": 2, "at": "q = (1/17, 1/17, 1/5)", "equivalent_wavevectors": 12, "frequency_cm-1": 59, "speed_km_per_s": 6.4, "lifetime_ps": 15, "percent_of_heat": 1.9}, {"branch": 2, "at": "q = (2/17, 0, 1/5)", "equivalent_wavevectors": 12, "frequency_cm-1": 63, "speed_km_per_s": 6.2, "lifetime_ps": 12, "percent_of_heat": 1.3}, {"branch": 4, "at": "q = (1/17, 0, 2/5)", "equivalent_wavevectors": 12, "frequency_cm-1": 68, "speed_km_per_s": 5.1, "lifetime_ps": 16, "percent_of_heat": 1.1}, {"branch": 6, "at": "q = (1/17, 0, 2/5)", "equivalent_wavevectors": 12, "frequency_cm-1": 108, "speed_km_per_s": 7.4, "lifetime_ps": 6.5, "percent_of_heat": 1.1}], "heat_capacity_weighted_anharmonic_linewidth_percent_of_frequency": 2.8, "that_linewidth_without_four_phonon_scattering_percent": 1.4, "cubic_forces_at_classical_thermal_displacements_percent_of_harmonic": 19, "four_phonon_percent_of_heat_carrying_phonons_scattering": 14, "tunnelling_percent_of_conductivity": 3}, "ground_state": {"method": "r²SCAN", "program": "dft", "energy_above_hull_meV_per_atom": 27, "magnetic_order": "none"}, "notes_on_the_results": {"notes": ["The conductivity would be 28% higher without four-phonon scattering, and 4% lower in the relaxation-time approximation. The rise without four-phonon scattering is more than those collisions' share suggests, partly since it rests on modes with little other scattering, which are sampled coarsely.", "Our own correction for the longest sound waves, which phono3py's mesh samples poorly, gives 5% of the conductivity.", "A separate calculation of its harmonic spectrum, by frozen waves, found no imaginary mode at its own wavevectors."]}, "run_times": {"this_property": ["Drawing of randomly displaced supercells: 1 s on 4 vCPUs (Intel Xeon).", "r²SCAN single point, 54 runs (40 atoms): from 7 s to 23 s (both of those: 24 k-points) on 16 vCPUs, summing to 11 min.", "r²SCAN single point, 58 runs: from 11 s (24 atoms, 32 k-points) to 30 s (24 atoms, 50 k-points) on 4 vCPUs (AMD EPYC), summing to 19 min.", "r²SCAN DFPT permittivity and Born charges with their ground state (8 atoms, 300 k-points, 300-point k-mesh for the density and further k-points of its own for the field's response): 16 s on 4 vCPUs (AMD EPYC).", "phono3py and FourPhonon, phonon Boltzmann transport with three-phonon scattering and randomly sampled four-phonon processes, after a fit of force constants to given forces (8 atoms, 1,445 three-phonon q-points): 4.5 min on 16 vCPUs (Intel Xeon).", "Together these used 5.3 vCPU-hours."]}}